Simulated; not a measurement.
{"material": "amorphous Nb₀.₈Hf₀.₂O₂.₄ on 4H-SiC", "family": "amorphous insulators on GaN and silicon carbide", "design": {"channel": "4H-SiC", "host": "Nb", "guest": "Hf", "share": 0.2, "nitrogen": 0}, "what": "one periodic stack of amorphous Nb₀.₈Hf₀.₂O₂.₄ and 4H-SiC(0001), with two interfaces", "formula": "Hf5Nb20C120H24O72Si120", "method": "Quenched from the melt with the learned potential PET-MAD, and partly relaxed in r²SCAN with the channel's inner planes held. The barriers use this stack's line-up, HSE06 edges for the channel, and dielectric-dependent PBE0 edges for the vibrating glass. The channel is two mirrored halves, whose backs are capped with hydrogen and face each other across a gap.", "check_against_measurements": {"summary": "Barriers for holes were compared with 18 photoemission values from three groups, mostly of simple oxides on GaN. A change of insulator within one group's values was 0.63 eV off, against 1.03 eV for predicting no change, but among the metal oxides alone it was hardly better than predicting no change. Barriers for electrons failed the same check (1.6 eV off, no better than no change), and oxynitrides, the interface's own dipole and the other properties are unchecked.", "properties": {"barrier for holes": {"bar": "missed, with an error in a change of 0.63 eV, where 0.5 was allowed and predicting no change gives 1.03", "least_change_taken_as_resolved": "0.65 eV"}}, "failed": {"barrier for electrons": "an error in a change of 1.63 eV, against a bar of 0.50 and 1.60 for predicting no change"}}, "known_limit": "Against 12 measured cases on GaN and SiC, ten of this method's conduction edges were within about 0.8 eV, as often high as low. MgO's was about 3 eV too low, and that of an oxide of Al and Ti 1.5 eV too high. So a change in the barrier for electrons between insulators was no better than predicting none.", "caveats": ["By our own rule, a cell is partly crystallised if its cations' strongest Bragg peak is over half a perfect crystal's. Glassy ones have 0.15 to 0.4 of it, and some lie between.", "The hybrid's gaps of these glasses can miss those of real films by about 2 eV either way. Silica's is 9.9 eV against a measured 8.9 (Afanas'ev and Stesmans, 2000), and MgO's barriers on GaN are 2.3 eV for holes and 0.1 for electrons, against a measured 1.2 and 2.8 (Supardan and colleagues, 2019)."], "quench_ps": 13.8, "partly_crystallised": false, "strongest_bragg_peak_of_the_cations": 0.25, "barriers_ev": {"electrons": -0.451, "holes": 2.452}, "r2scan_gap_at_one_k_point_ev": 1.142, "largest_force_left_ev_angstrom": 0.111, "structure_from_learned_potential": {"lattice_angstrom": [[9.228, 5.328, 0.0], [-9.228, 5.328, 0.0], [0.0, 0.0, 49.947]], "sites_fractional": [["Si", 0.0002, 0.5043, 0.5489], ["Si", 0.1679, 0.8358, 0.5487], ["Si", 0.9932, 0.0021, 0.5496], ["Si", 0.1648, 0.3379, 0.5499], ["Si", 0.3317, 0.6666, 0.5477], ["Si", 0.3304, 0.1686, 0.5484], ["Si", 0.4988, 0.5082, 0.5501], ["Si", 0.6655, 0.8357, 0.5481], ["Si", 0.4971, 0.0032, 0.5482], ["Si", 0.6687, 0.3359, 0.548], ["Si", 0.8313, 0.6653, 0.5491], ["Si", 0.8269, 0.1646, 0.5492], ["C", 0.1658, 0.669, 0.5359], ["C", 0.3313, 0.0028, 0.5356], ["C", 0.1631, 0.1687, 0.5373], ["C", 0.3316, 0.5001, 0.5357], ["C", 0.4983, 0.8356, 0.5361], ["C", 0.4992, 0.3379, 0.5378], ["C", 0.6667, 0.6689, 0.5363], ["C", 0.8303, 0.002, 0.5357], ["C", 0.6646, 0.1674, 0.5356], ["C", 0.8341, 0.5021, 0.5356], ["C", 0.9988, 0.8357, 0.5376], ["C", 0.9958, 0.3336, 0.5372], ["Si", 0.1663, 0.667, 0.4982], ["Si", 0.3329, 0.0004, 0.4981], ["Si", 0.1658, 0.167, 0.4988], ["Si", 0.3331, 0.4996, 0.4983], ["Si", 0.4998, 0.8338, 0.4983], ["Si", 0.4997, 0.3345, 0.4989], ["Si", 0.6666, 0.6668, 0.4985], ["Si", 0.8329, 0.0004, 0.4982], ["Si", 0.6666, 0.1666, 0.4981], ["Si", 0.8337, 0.5004, 0.4981], ["Si", 0.9997, 0.8338, 0.4989], ["Si", 0.9991, 0.3333, 0.4988], ["C", 0.1667, 0.5, 0.4858], ["C", 0.3333, 0.8333, 0.4858], ["C", 0.1667, 1.0, 0.4858], ["C", 0.3333, 0.3333, 0.4858], ["C", 0.5, 0.6667, 0.4858], ["C", 0.5, 0.1667, 0.4858], ["C", 0.6667, 0.5, 0.4858], ["C", 0.8333, 0.8333, 0.4858], ["C", 0.6667, 1.0, 0.4858], ["C", 0.8333, 0.3333, 0.4858], ["C", 0.0, 0.6667, 0.4858], ["C", 0.0, 0.1667, 0.4858], ["Si", 0.1667, 0.5, 0.4478], ["Si", 0.3333, 0.8333, 0.4478], ["Si", 0.1667, 1.0, 0.4478], ["Si", 0.3333, 0.3333, 0.4478], ["Si", 0.5, 0.6667, 0.4478], ["Si", 0.5, 0.1667, 0.4478], ["Si", 0.6667, 0.5, 0.4478], ["Si", 0.8333, 0.8333, 0.4478], ["Si", 0.6667, 1.0, 0.4478], ["Si", 0.8333, 0.3333, 0.4478], ["Si", 0.0, 0.6667, 0.4478], ["Si", 0.0, 0.1667, 0.4478], ["C", 0.1667, 0.6667, 0.4352], ["C", 0.3333, 0.0, 0.4352], ["C", 0.1667, 0.1667, 0.4352], ["C", 0.3333, 0.5, 0.4352], ["C", 0.5, 0.8333, 0.4352], ["C", 0.5, 0.3333, 0.4352], ["C", 0.6667, 0.6667, 0.4352], ["C", 0.8333, 0.0, 0.4352], ["C", 0.6667, 0.1667, 0.4352], ["C", 0.8333, 0.5, 0.4352], ["C", 0.0, 0.8333, 0.4352], ["C", 0.0, 0.3333, 0.4352], ["Si", 0.1667, 0.6667, 0.3974], ["Si", 0.3333, 0.0, 0.3974], ["Si", 0.1667, 0.1667, 0.3974], ["Si", 0.3333, 0.5, 0.3974], ["Si", 0.5, 0.8333, 0.3974], ["Si", 0.5, 0.3333, 0.3974], ["Si", 0.6667, 0.6667, 0.3974], ["Si", 0.8333, 0.0, 0.3974], ["Si", 0.6667, 0.1667, 0.3974], ["Si", 0.8333, 0.5, 0.3974], ["Si", 0.0, 0.8333, 0.3974], ["Si", 0.0, 0.3333, 0.3974], ["C", 1.0, 0.5, 0.3849], ["C", 0.1667, 0.8333, 0.3849], ["C", 0.0, 0.0, 0.3849], ["C", 0.1667, 0.3333, 0.3849], ["C", 0.3333, 0.6667, 0.3849], ["C", 0.3333, 0.1667, 0.3849], ["C", 0.5, 0.5, 0.3849], ["C", 0.6667, 0.8333, 0.3849], ["C", 0.5, 1.0, 0.3849], ["C", 0.6667, 0.3333, 0.3849], ["C", 0.8333, 0.6667, 0.3849], ["C", 0.8333, 0.1667, 0.3849], ["Si", 1.0, 0.5, 0.347], ["Si", 0.1667, 0.8333, 0.347], ["Si", 0.0, 0.0, 0.347], ["Si", 0.1667, 0.3333, 0.347], ["Si", 0.3333, 0.6667, 0.347], ["Si", 0.3333, 0.1667, 0.347], ["Si", 0.5, 0.5, 0.347], ["Si", 0.6667, 0.8333, 0.347], ["Si", 0.5, 1.0, 0.347], ["Si", 0.6667, 0.3333, 0.347], ["Si", 0.8333, 0.6667, 0.347], ["Si", 0.8333, 0.1667, 0.347], ["C", 0.1667, 0.6667, 0.3344], ["C", 0.3333, 0.0, 0.3344], ["C", 0.1667, 0.1667, 0.3344], ["C", 0.3333, 0.5, 0.3344], ["C", 0.5, 0.8333, 0.3344], ["C", 0.5, 0.3333, 0.3344], ["C", 0.6667, 0.6667, 0.3344], ["C", 0.8333, 0.0, 0.3344], ["C", 0.6667, 0.1667, 0.3344], ["C", 0.8333, 0.5, 0.3344], ["C", 0.0, 0.8333, 0.3344], ["C", 0.0, 0.3333, 0.3344], ["H", 0.1667, 0.6667, 0.313], ["H", 0.3333, 0.0, 0.313], ["H", 0.1667, 0.1667, 0.313], ["H", 0.3333, 0.5, 0.313], ["H", 0.5, 0.8333, 0.313], ["H", 0.5, 0.3333, 0.313], ["H", 0.6667, 0.6667, 0.313], ["H", 0.8333, 0.0, 0.313], ["H", 0.6667, 0.1667, 0.313], ["H", 0.8333, 0.5, 0.313], ["H", 0.0, 0.8333, 0.313], ["H", 0.0, 0.3333, 0.313], ["Si", 0.0036, 0.5044, 0.0007], ["Si", 0.166, 0.8364, 0.0006], ["Si", 0.9983, 0.0, 0.0003], ["Si", 0.1686, 0.3405, 0.9981], ["Si", 0.334, 0.67, 0.9992], ["Si", 0.3316, 0.1695, 0.0], ["Si", 0.4991, 0.4987, 0.9989], ["Si", 0.6693, 0.8371, 0.9981], ["Si", 0.5017, 0.0086, 0.9983], ["Si", 0.6717, 0.3357, 0.9989], ["Si", 0.8351, 0.6678, 0.0011], ["Si", 0.8369, 0.1689, 0.9993], ["C", 0.1691, 0.6713, 0.0127], ["C", 0.3333, 0.0028, 0.0121], ["C", 0.1644, 0.1701, 0.0117], ["C", 0.335, 0.5033, 0.0121], ["C", 0.5017, 0.8385, 0.0106], ["C", 0.5025, 0.334, 0.012], ["C", 0.6661, 0.6678, 0.0113], ["C", 0.8338, 0.0014, 0.0126], ["C", 0.6697, 0.1692, 0.012], ["C", 0.835, 0.5018, 0.0128], ["C", 0.0, 0.8355, 0.0134], ["C", 0.002, 0.3362, 0.0122], ["Si", 0.1673, 0.6675, 0.0504], ["Si", 0.3336, 0.0005, 0.0501], ["Si", 0.166, 0.1676, 0.05], ["Si", 0.3335, 0.5004, 0.0499], ["Si", 0.5005, 0.8345, 0.0494], ["Si", 0.5007, 0.3335, 0.05], ["Si", 0.6661, 0.6668, 0.0498], ["Si", 0.8332, 0.0002, 0.0502], ["Si", 0.6671, 0.1669, 0.0499], ["Si", 0.8333, 0.4998, 0.0505], ["Si", 1.0, 0.8338, 0.0508], ["Si", 0.0005, 0.3335, 0.0501], ["C", 0.1667, 0.5, 0.0629], ["C", 0.3333, 0.8333, 0.0629], ["C", 0.1667, 1.0, 0.0629], ["C", 0.3333, 0.3333, 0.0629], ["C", 0.5, 0.6667, 0.0629], ["C", 0.5, 0.1667, 0.0629], ["C", 0.6667, 0.5, 0.0629], ["C", 0.8333, 0.8333, 0.0629], ["C", 0.6667, 1.0, 0.0629], ["C", 0.8333, 0.3333, 0.0629], ["C", 0.0, 0.6667, 0.0629], ["C", 0.0, 0.1667, 0.0629], ["Si", 0.1667, 0.5, 0.1008], ["Si", 0.3333, 0.8333, 0.1008], ["Si", 0.1667, 1.0, 0.1008], ["Si", 0.3333, 0.3333, 0.1008], ["Si", 0.5, 0.6667, 0.1008], ["Si", 0.5, 0.1667, 0.1008], ["Si", 0.6667, 0.5, 0.1008], ["Si", 0.8333, 0.8333, 0.1008], ["Si", 0.6667, 1.0, 0.1008], ["Si", 0.8333, 0.3333, 0.1008], ["Si", 0.0, 0.6667, 0.1008], ["Si", 0.0, 0.1667, 0.1008], ["C", 0.1667, 0.6667, 0.1134], ["C", 0.3333, 0.0, 0.1134], ["C", 0.1667, 0.1667, 0.1134], ["C", 0.3333, 0.5, 0.1134], ["C", 0.5, 0.8333, 0.1134], ["C", 0.5, 0.3333, 0.1134], ["C", 0.6667, 0.6667, 0.1134], ["C", 0.8333, 0.0, 0.1134], ["C", 0.6667, 0.1667, 0.1134], ["C", 0.8333, 0.5, 0.1134], ["C", 0.0, 0.8333, 0.1134], ["C", 0.0, 0.3333, 0.1134], ["Si", 0.1667, 0.6667, 0.1512], ["Si", 0.3333, 0.0, 0.1512], ["Si", 0.1667, 0.1667, 0.1512], ["Si", 0.3333, 0.5, 0.1512], ["Si", 0.5, 0.8333, 0.1512], ["Si", 0.5, 0.3333, 0.1512], ["Si", 0.6667, 0.6667, 0.1512], ["Si", 0.8333, 0.0, 0.1512], ["Si", 0.6667, 0.1667, 0.1512], ["Si", 0.8333, 0.5, 0.1512], ["Si", 0.0, 0.8333, 0.1512], ["Si", 0.0, 0.3333, 0.1512], ["C", 1.0, 0.5, 0.1637], ["C", 0.1667, 0.8333, 0.1637], ["C", 0.0, 0.0, 0.1637], ["C", 0.1667, 0.3333, 0.1637], ["C", 0.3333, 0.6667, 0.1637], ["C", 0.3333, 0.1667, 0.1637], ["C", 0.5, 0.5, 0.1637], ["C", 0.6667, 0.8333, 0.1637], ["C", 0.5, 1.0, 0.1637], ["C", 0.6667, 0.3333, 0.1637], ["C", 0.8333, 0.6667, 0.1637], ["C", 0.8333, 0.1667, 0.1637], ["Si", 1.0, 0.5, 0.2016], ["Si", 0.1667, 0.8333, 0.2016], ["Si", 0.0, 0.0, 0.2016], ["Si", 0.1667, 0.3333, 0.2016], ["Si", 0.3333, 0.6667, 0.2016], ["Si", 0.3333, 0.1667, 0.2016], ["Si", 0.5, 0.5, 0.2016], ["Si", 0.6667, 0.8333, 0.2016], ["Si", 0.5, 1.0, 0.2016], ["Si", 0.6667, 0.3333, 0.2016], ["Si", 0.8333, 0.6667, 0.2016], ["Si", 0.8333, 0.1667, 0.2016], ["C", 0.1667, 0.6667, 0.2143], ["C", 0.3333, 0.0, 0.2143], ["C", 0.1667, 0.1667, 0.2143], ["C", 0.3333, 0.5, 0.2143], ["C", 0.5, 0.8333, 0.2143], ["C", 0.5, 0.3333, 0.2143], ["C", 0.6667, 0.6667, 0.2143], ["C", 0.8333, 0.0, 0.2143], ["C", 0.6667, 0.1667, 0.2143], ["C", 0.8333, 0.5, 0.2143], ["C", 0.0, 0.8333, 0.2143], ["C", 0.0, 0.3333, 0.2143], ["H", 0.1667, 0.6667, 0.2357], ["H", 0.3333, 0.0, 0.2357], ["H", 0.1667, 0.1667, 0.2357], ["H", 0.3333, 0.5, 0.2357], ["H", 0.5, 0.8333, 0.2357], ["H", 0.5, 0.3333, 0.2357], ["H", 0.6667, 0.6667, 0.2357], ["H", 0.8333, 0.0, 0.2357], ["H", 0.6667, 0.1667, 0.2357], ["H", 0.8333, 0.5, 0.2357], ["H", 0.0, 0.8333, 0.2357], ["H", 0.0, 0.3333, 0.2357], ["Nb", 0.2946, 0.0094, 0.6057], ["O", 0.3186, 0.4637, 0.9212], ["O", 0.0782, 0.7097, 0.874], ["O", 0.8049, 0.1453, 0.5827], ["O", 0.1608, 0.9819, 0.6312], ["O", 0.6859, 0.8505, 0.9657], ["O", 0.595, 0.6314, 0.6354], ["O", 0.925, 0.1418, 0.9051], ["Hf", 0.6488, 0.1778, 0.6071], ["Nb", 0.371, 0.418, 0.7299], ["O", 0.8301, 0.6455, 0.5816], ["O", 0.147, 0.8387, 0.9676], ["O", 0.943, 0.677, 0.633], ["O", 0.8579, 0.9525, 0.6775], ["Nb", 0.2092, 0.5301, 0.9379], ["O", 0.8515, 0.6698, 0.968], ["Nb", 0.2792, 0.108, 0.7808], ["O", 0.9392, 0.6706, 0.7243], ["O", 0.1799, 0.3594, 0.9652], ["O", 0.7767, 0.4103, 0.6863], ["Nb", 0.7565, 0.5481, 0.7057], ["O", 0.1591, 0.1715, 0.6751], ["O", 0.3911, 0.0412, 0.7745], ["O", 0.2821, 0.9694, 0.8586], ["Hf", 0.1807, 0.5011, 0.6091], ["O", 0.2238, 0.4072, 0.6415], ["O", 0.361, 0.6685, 0.6265], ["O", 0.4865, 0.4771, 0.9664], ["Nb", 0.2566, 0.8486, 0.894], ["Hf", 0.8628, 0.3364, 0.6576], ["O", 0.4928, 0.0191, 0.5809], ["O", 0.3515, 0.2005, 0.8163], ["O", 0.0118, 0.134, 0.6311], ["Nb", 0.8535, 0.0211, 0.6113], ["O", 0.6927, 0.3414, 0.9663], ["O", 0.2901, 0.8265, 0.7174], ["O", 0.4589, 0.087, 0.6271], ["O", 0.6435, 0.887, 0.6283], ["Nb", 0.9221, 0.7361, 0.8838], ["O", 0.3317, 0.6586, 0.5801], ["O", 0.907, 0.8989, 0.9177], ["O", 0.7301, 0.3745, 0.6292], ["O", 0.1859, 0.3584, 0.722], ["O", 0.1443, 0.9752, 0.745], ["O", 0.8938, 0.6423, 0.9208], ["Nb", 0.8741, 0.5437, 0.6094], ["Nb", 0.6909, 0.7971, 0.6603], ["O", 0.1656, 0.1918, 0.8614], ["O", 0.7245, 0.6637, 0.6824], ["Hf", 0.8596, 0.456, 0.9389], ["O", 0.1863, 0.8476, 0.5818], ["O", 0.1175, 0.9795, 0.8067], ["Nb", 0.207, 0.0655, 0.8397], ["O", 0.9849, 0.9786, 0.9667], ["Nb", 0.1188, 0.8459, 0.7198], ["O", 0.3207, 0.156, 0.5818], ["O", 0.1629, 0.3542, 0.5823], ["O", 0.492, 0.288, 0.9249], ["O", 0.253, 0.5861, 0.6853], ["O", 0.0046, 0.929, 0.8676], ["O", 0.0133, 0.5104, 0.9681], ["O", 0.0027, 0.3186, 0.68], ["O", 0.5015, 0.54, 0.5825], ["O", 0.1962, 0.1706, 0.919], ["O", 0.6869, 0.3362, 0.5803], ["O", 0.4999, 0.0368, 0.966], ["Nb", 0.5206, 0.6941, 0.6076], ["O", 0.9685, 0.007, 0.5821], ["O", 0.665, 0.8391, 0.581], ["O", 0.3208, 0.177, 0.9677], ["O", 0.4266, 0.0266, 0.9049], ["O", 0.7801, 0.1581, 0.634], ["O", 0.4261, 0.628, 0.7333], ["Nb", 0.0346, 0.9996, 0.6587], ["O", 0.3396, 0.2792, 0.7571], ["O", 0.0895, 0.8986, 0.6862], ["O", 0.0328, 0.4562, 0.921], ["Nb", 0.2003, 0.3693, 0.6774], ["O", 0.3955, 0.417, 0.6923], ["O", 0.8616, 0.8687, 0.6322], ["Nb", 0.5667, 0.1304, 0.9311], ["Nb", 0.9937, 0.8244, 0.9456], ["O", 0.3202, 0.6628, 0.9666], ["O", 0.8457, 0.1638, 0.9666], ["Nb", 0.0563, 0.0955, 0.8935], ["O", 0.6415, 0.007, 0.924], ["O", 0.1386, 0.8836, 0.916], ["O", 0.0127, 0.5204, 0.5821], ["O", 0.6045, 0.4742, 0.7281], ["O", 0.7353, 0.2859, 0.9169], ["O", 0.5494, 0.8122, 0.6834], ["Hf", 0.8091, 0.0107, 0.9398], ["Nb", 0.3856, 0.7224, 0.706], ["O", 0.0054, 0.4689, 0.6307], ["O", 0.2811, 0.7118, 0.9119], ["Nb", 0.3636, 0.3237, 0.9408], ["O", 0.7733, 0.6261, 0.8652]]}, "structure_after_r2scan": {"lattice_angstrom": [[9.228, 5.328, 0.0], [-9.228, 5.328, 0.0], [0.0, 0.0, 49.947]], "sites_fractional": [["Si", 0.0013, 0.5008, 0.5488], ["Si", 0.1691, 0.8328, 0.5485], ["Si", 0.9939, 0.9984, 0.5496], ["Si", 0.1652, 0.3336, 0.5495], ["Si", 0.3325, 0.6635, 0.5483], ["Si", 0.331, 0.166, 0.5483], ["Si", 0.4994, 0.5035, 0.5496], ["Si", 0.6662, 0.8324, 0.5482], ["Si", 0.4977, 0.0004, 0.5478], ["Si", 0.6693, 0.3332, 0.5481], ["Si", 0.8328, 0.662, 0.5497], ["Si", 0.8279, 0.161, 0.5491], ["C", 0.1669, 0.666, 0.5361], ["C", 0.332, 0.0005, 0.5354], ["C", 0.1636, 0.1654, 0.5372], ["C", 0.3321, 0.4975, 0.5358], ["C", 0.4988, 0.8327, 0.5364], ["C", 0.4999, 0.3346, 0.5376], ["C", 0.668, 0.6662, 0.5366], ["C", 0.8309, 0.9985, 0.5357], ["C", 0.6654, 0.1652, 0.5357], ["C", 0.8349, 0.4994, 0.5358], ["C", 0.9995, 0.8326, 0.5377], ["C", 0.9966, 0.3307, 0.5372], ["Si", 0.1666, 0.6664, 0.4983], ["Si", 0.333, 0.0, 0.498], ["Si", 0.1658, 0.1664, 0.4987], ["Si", 0.3331, 0.4993, 0.4983], ["Si", 0.4998, 0.8331, 0.4983], ["Si", 0.4998, 0.3338, 0.4987], ["Si", 0.667, 0.6664, 0.4986], ["Si", 0.8328, 0.9998, 0.4982], ["Si", 0.6668, 0.1663, 0.4981], ["Si", 0.8339, 0.5, 0.4982], ["Si", 0.9997, 0.8332, 0.4989], ["Si", 0.999, 0.3327, 0.4987], ["C", 0.1667, 0.5, 0.4858], ["C", 0.3333, 0.8333, 0.4858], ["C", 0.1667, 1.0, 0.4858], ["C", 0.3333, 0.3333, 0.4858], ["C", 0.5, 0.6667, 0.4858], ["C", 0.5, 0.1667, 0.4858], ["C", 0.6667, 0.5, 0.4858], ["C", 0.8333, 0.8333, 0.4858], ["C", 0.6667, 1.0, 0.4858], ["C", 0.8333, 0.3333, 0.4858], ["C", 0.0, 0.6667, 0.4858], ["C", 0.0, 0.1667, 0.4858], ["Si", 0.1667, 0.5, 0.4478], ["Si", 0.3333, 0.8333, 0.4478], ["Si", 0.1667, 1.0, 0.4478], ["Si", 0.3333, 0.3333, 0.4478], ["Si", 0.5, 0.6667, 0.4478], ["Si", 0.5, 0.1667, 0.4478], ["Si", 0.6667, 0.5, 0.4478], ["Si", 0.8333, 0.8333, 0.4478], ["Si", 0.6667, 1.0, 0.4478], ["Si", 0.8333, 0.3333, 0.4478], ["Si", 0.0, 0.6667, 0.4478], ["Si", 0.0, 0.1667, 0.4478], ["C", 0.1667, 0.6667, 0.4352], ["C", 0.3333, 0.0, 0.4352], ["C", 0.1667, 0.1667, 0.4352], ["C", 0.3333, 0.5, 0.4352], ["C", 0.5, 0.8333, 0.4352], ["C", 0.5, 0.3333, 0.4352], ["C", 0.6667, 0.6667, 0.4352], ["C", 0.8333, 0.0, 0.4352], ["C", 0.6667, 0.1667, 0.4352], ["C", 0.8333, 0.5, 0.4352], ["C", 0.0, 0.8333, 0.4352], ["C", 0.0, 0.3333, 0.4352], ["Si", 0.1667, 0.6667, 0.3974], ["Si", 0.3333, 0.0, 0.3974], ["Si", 0.1667, 0.1667, 0.3974], ["Si", 0.3333, 0.5, 0.3974], ["Si", 0.5, 0.8333, 0.3974], ["Si", 0.5, 0.3333, 0.3974], ["Si", 0.6667, 0.6667, 0.3974], ["Si", 0.8333, 0.0, 0.3974], ["Si", 0.6667, 0.1667, 0.3974], ["Si", 0.8333, 0.5, 0.3974], ["Si", 0.0, 0.8333, 0.3974], ["Si", 0.0, 0.3333, 0.3974], ["C", 1.0, 0.5, 0.3849], ["C", 0.1667, 0.8333, 0.3849], ["C", 0.0, 0.0, 0.3849], ["C", 0.1667, 0.3333, 0.3849], ["C", 0.3333, 0.6667, 0.3849], ["C", 0.3333, 0.1667, 0.3849], ["C", 0.5, 0.5, 0.3849], ["C", 0.6667, 0.8333, 0.3849], ["C", 0.5, 1.0, 0.3849], ["C", 0.6667, 0.3333, 0.3849], ["C", 0.8333, 0.6667, 0.3849], ["C", 0.8333, 0.1667, 0.3849], ["Si", 1.0, 0.5, 0.347], ["Si", 0.1667, 0.8333, 0.347], ["Si", 0.0, 0.0, 0.347], ["Si", 0.1667, 0.3333, 0.347], ["Si", 0.3333, 0.6667, 0.347], ["Si", 0.3333, 0.1667, 0.347], ["Si", 0.5, 0.5, 0.347], ["Si", 0.6667, 0.8333, 0.347], ["Si", 0.5, 1.0, 0.347], ["Si", 0.6667, 0.3333, 0.347], ["Si", 0.8333, 0.6667, 0.347], ["Si", 0.8333, 0.1667, 0.347], ["C", 0.1667, 0.6667, 0.3344], ["C", 0.3333, 0.0, 0.3344], ["C", 0.1667, 0.1667, 0.3344], ["C", 0.3333, 0.5, 0.3344], ["C", 0.5, 0.8333, 0.3344], ["C", 0.5, 0.3333, 0.3344], ["C", 0.6667, 0.6667, 0.3344], ["C", 0.8333, 0.0, 0.3344], ["C", 0.6667, 0.1667, 0.3344], ["C", 0.8333, 0.5, 0.3344], ["C", 0.0, 0.8333, 0.3344], ["C", 0.0, 0.3333, 0.3344], ["H", 0.1667, 0.6667, 0.313], ["H", 0.3333, 0.0, 0.313], ["H", 0.1667, 0.1667, 0.313], ["H", 0.3333, 0.5, 0.313], ["H", 0.5, 0.8333, 0.313], ["H", 0.5, 0.3333, 0.313], ["H", 0.6667, 0.6667, 0.313], ["H", 0.8333, 0.0, 0.313], ["H", 0.6667, 0.1667, 0.313], ["H", 0.8333, 0.5, 0.313], ["H", 0.0, 0.8333, 0.313], ["H", 0.0, 0.3333, 0.313], ["Si", 0.0029, 0.5022, 0.0008], ["Si", 0.1657, 0.8339, 0.0011], ["Si", 0.9982, 0.9974, 0.0004], ["Si", 0.168, 0.337, 0.9989], ["Si", 0.3332, 0.6668, 0.9993], ["Si", 0.3316, 0.1669, 0.0006], ["Si", 0.4987, 0.4954, 0.9991], ["Si", 0.6685, 0.8339, 0.9985], ["Si", 0.5011, 0.0058, 0.9986], ["Si", 0.6723, 0.3344, 0.9994], ["Si", 0.8341, 0.6661, 0.0018], ["Si", 0.8359, 0.1659, 0.9993], ["C", 0.1687, 0.6688, 0.0128], ["C", 0.3333, 0.0006, 0.0122], ["C", 0.1643, 0.1675, 0.0119], ["C", 0.335, 0.5009, 0.0122], ["C", 0.5009, 0.8359, 0.0106], ["C", 0.5025, 0.3318, 0.0122], ["C", 0.6649, 0.6651, 0.0116], ["C", 0.8336, 0.9993, 0.0125], ["C", 0.6693, 0.1669, 0.012], ["C", 0.8352, 0.5007, 0.0131], ["C", 0.0, 0.8338, 0.0137], ["C", 0.001, 0.3337, 0.0121], ["Si", 0.1671, 0.6671, 0.0504], ["Si", 0.3336, 0.0001, 0.0502], ["Si", 0.1656, 0.167, 0.0501], ["Si", 0.3335, 0.5, 0.05], ["Si", 0.5002, 0.834, 0.0495], ["Si", 0.5007, 0.3331, 0.05], ["Si", 0.6657, 0.6661, 0.0499], ["Si", 0.8333, 0.9999, 0.0502], ["Si", 0.6671, 0.1665, 0.0499], ["Si", 0.8334, 0.4997, 0.0506], ["Si", 1.0, 0.8336, 0.0509], ["Si", 0.0001, 0.333, 0.0501], ["C", 0.1667, 0.5, 0.0629], ["C", 0.3333, 0.8333, 0.0629], ["C", 0.1667, 1.0, 0.0629], ["C", 0.3333, 0.3333, 0.0629], ["C", 0.5, 0.6667, 0.0629], ["C", 0.5, 0.1667, 0.0629], ["C", 0.6667, 0.5, 0.0629], ["C", 0.8333, 0.8333, 0.0629], ["C", 0.6667, 1.0, 0.0629], ["C", 0.8333, 0.3333, 0.0629], ["C", 0.0, 0.6667, 0.0629], ["C", 0.0, 0.1667, 0.0629], ["Si", 0.1667, 0.5, 0.1008], ["Si", 0.3333, 0.8333, 0.1008], ["Si", 0.1667, 1.0, 0.1008], ["Si", 0.3333, 0.3333, 0.1008], ["Si", 0.5, 0.6667, 0.1008], ["Si", 0.5, 0.1667, 0.1008], ["Si", 0.6667, 0.5, 0.1008], ["Si", 0.8333, 0.8333, 0.1008], ["Si", 0.6667, 1.0, 0.1008], ["Si", 0.8333, 0.3333, 0.1008], ["Si", 0.0, 0.6667, 0.1008], ["Si", 0.0, 0.1667, 0.1008], ["C", 0.1667, 0.6667, 0.1134], ["C", 0.3333, 0.0, 0.1134], ["C", 0.1667, 0.1667, 0.1134], ["C", 0.3333, 0.5, 0.1134], ["C", 0.5, 0.8333, 0.1134], ["C", 0.5, 0.3333, 0.1134], ["C", 0.6667, 0.6667, 0.1134], ["C", 0.8333, 0.0, 0.1134], ["C", 0.6667, 0.1667, 0.1134], ["C", 0.8333, 0.5, 0.1134], ["C", 0.0, 0.8333, 0.1134], ["C", 0.0, 0.3333, 0.1134], ["Si", 0.1667, 0.6667, 0.1512], ["Si", 0.3333, 0.0, 0.1512], ["Si", 0.1667, 0.1667, 0.1512], ["Si", 0.3333, 0.5, 0.1512], ["Si", 0.5, 0.8333, 0.1512], ["Si", 0.5, 0.3333, 0.1512], ["Si", 0.6667, 0.6667, 0.1512], ["Si", 0.8333, 0.0, 0.1512], ["Si", 0.6667, 0.1667, 0.1512], ["Si", 0.8333, 0.5, 0.1512], ["Si", 0.0, 0.8333, 0.1512], ["Si", 0.0, 0.3333, 0.1512], ["C", 1.0, 0.5, 0.1637], ["C", 0.1667, 0.8333, 0.1637], ["C", 0.0, 0.0, 0.1637], ["C", 0.1667, 0.3333, 0.1637], ["C", 0.3333, 0.6667, 0.1637], ["C", 0.3333, 0.1667, 0.1637], ["C", 0.5, 0.5, 0.1637], ["C", 0.6667, 0.8333, 0.1637], ["C", 0.5, 1.0, 0.1637], ["C", 0.6667, 0.3333, 0.1637], ["C", 0.8333, 0.6667, 0.1637], ["C", 0.8333, 0.1667, 0.1637], ["Si", 1.0, 0.5, 0.2016], ["Si", 0.1667, 0.8333, 0.2016], ["Si", 0.0, 0.0, 0.2016], ["Si", 0.1667, 0.3333, 0.2016], ["Si", 0.3333, 0.6667, 0.2016], ["Si", 0.3333, 0.1667, 0.2016], ["Si", 0.5, 0.5, 0.2016], ["Si", 0.6667, 0.8333, 0.2016], ["Si", 0.5, 1.0, 0.2016], ["Si", 0.6667, 0.3333, 0.2016], ["Si", 0.8333, 0.6667, 0.2016], ["Si", 0.8333, 0.1667, 0.2016], ["C", 0.1667, 0.6667, 0.2143], ["C", 0.3333, 0.0, 0.2143], ["C", 0.1667, 0.1667, 0.2143], ["C", 0.3333, 0.5, 0.2143], ["C", 0.5, 0.8333, 0.2143], ["C", 0.5, 0.3333, 0.2143], ["C", 0.6667, 0.6667, 0.2143], ["C", 0.8333, 0.0, 0.2143], ["C", 0.6667, 0.1667, 0.2143], ["C", 0.8333, 0.5, 0.2143], ["C", 0.0, 0.8333, 0.2143], ["C", 0.0, 0.3333, 0.2143], ["H", 0.1667, 0.6667, 0.2357], ["H", 0.3333, 0.0, 0.2357], ["H", 0.1667, 0.1667, 0.2357], ["H", 0.3333, 0.5, 0.2357], ["H", 0.5, 0.8333, 0.2357], ["H", 0.5, 0.3333, 0.2357], ["H", 0.6667, 0.6667, 0.2357], ["H", 0.8333, 0.0, 0.2357], ["H", 0.6667, 0.1667, 0.2357], ["H", 0.8333, 0.5, 0.2357], ["H", 0.0, 0.8333, 0.2357], ["H", 0.0, 0.3333, 0.2357], ["Nb", 0.3069, 0.0063, 0.604], ["O", 0.3221, 0.4544, 0.9217], ["O", 0.0677, 0.6884, 0.875], ["O", 0.8051, 0.1382, 0.5824], ["O", 0.1684, 0.9637, 0.6299], ["O", 0.6856, 0.844, 0.9661], ["O", 0.6042, 0.6126, 0.6339], ["O", 0.9253, 0.1253, 0.905], ["Hf", 0.6542, 0.1728, 0.6065], ["Nb", 0.3692, 0.3783, 0.7286], ["O", 0.8339, 0.6415, 0.5823], ["O", 0.147, 0.8353, 0.968], ["O", 0.9493, 0.6647, 0.6337], ["O", 0.8629, 0.9124, 0.6783], ["Nb", 0.2085, 0.5146, 0.939], ["O", 0.8478, 0.671, 0.9687], ["Nb", 0.2718, 0.0725, 0.7809], ["O", 0.9359, 0.639, 0.7234], ["O", 0.1778, 0.352, 0.9658], ["O", 0.7824, 0.38, 0.6861], ["Nb", 0.7545, 0.5137, 0.705], ["O", 0.159, 0.1348, 0.6739], ["O", 0.3772, 0.9959, 0.7766], ["O", 0.2741, 0.9435, 0.8576], ["Hf", 0.1857, 0.4895, 0.609], ["O", 0.2267, 0.3823, 0.64], ["O", 0.368, 0.6484, 0.6276], ["O", 0.4862, 0.4697, 0.9665], ["Nb", 0.2493, 0.8271, 0.8939], ["Hf", 0.873, 0.3184, 0.6567], ["O", 0.4929, 0.0147, 0.5807], ["O", 0.3441, 0.1686, 0.8154], ["O", 0.0095, 0.1099, 0.6321], ["Nb", 0.8527, 0.0069, 0.6115], ["O", 0.6977, 0.3425, 0.967], ["O", 0.2841, 0.7841, 0.7175], ["O", 0.4666, 0.0824, 0.6269], ["O", 0.647, 0.869, 0.6298], ["Nb", 0.9146, 0.7183, 0.8854], ["O", 0.3337, 0.6533, 0.5809], ["O", 0.9038, 0.8821, 0.9178], ["O", 0.741, 0.3639, 0.6294], ["O", 0.1848, 0.3174, 0.7204], ["O", 0.1421, 0.9376, 0.7441], ["O", 0.8933, 0.6265, 0.9223], ["Nb", 0.8784, 0.5356, 0.6091], ["Nb", 0.6948, 0.7694, 0.6603], ["O", 0.1673, 0.1705, 0.8613], ["O", 0.7189, 0.6261, 0.6815], ["Hf", 0.8582, 0.4374, 0.9388], ["O", 0.1916, 0.842, 0.5814], ["O", 0.1077, 0.9519, 0.806], ["Nb", 0.1972, 0.0385, 0.8395], ["O", 0.9849, 0.9743, 0.9666], ["Nb", 0.1177, 0.8106, 0.7188], ["O", 0.3247, 0.1549, 0.5818], ["O", 0.1624, 0.3437, 0.5821], ["O", 0.492, 0.2755, 0.9253], ["O", 0.2575, 0.5498, 0.6854], ["O", 0.0014, 0.9097, 0.8677], ["O", 0.0122, 0.5076, 0.9682], ["O", 0.0066, 0.288, 0.6786], ["O", 0.5019, 0.5289, 0.5823], ["O", 0.194, 0.1578, 0.9196], ["O", 0.6871, 0.3331, 0.5806], ["O", 0.4984, 0.0302, 0.966], ["Nb", 0.5258, 0.6806, 0.6074], ["O", 0.9689, 0.9996, 0.5821], ["O", 0.6659, 0.8332, 0.5814], ["O", 0.3194, 0.1709, 0.9682], ["O", 0.4191, 0.0072, 0.9043], ["O", 0.7829, 0.1416, 0.6329], ["O", 0.4202, 0.5869, 0.7327], ["Nb", 0.0363, 0.9624, 0.657], ["O", 0.3372, 0.2415, 0.7559], ["O", 0.0946, 0.8656, 0.6848], ["O", 0.0312, 0.4326, 0.9221], ["Nb", 0.2025, 0.3328, 0.6754], ["O", 0.3946, 0.3771, 0.6908], ["O", 0.8639, 0.8492, 0.6313], ["Nb", 0.5608, 0.1098, 0.9303], ["Nb", 0.9923, 0.8147, 0.9464], ["O", 0.3187, 0.6553, 0.9667], ["O", 0.843, 0.1576, 0.9664], ["Nb", 0.0561, 0.0778, 0.8937], ["O", 0.6361, 0.9864, 0.9244], ["O", 0.1342, 0.8684, 0.9158], ["O", 0.0144, 0.5123, 0.5823], ["O", 0.6024, 0.4347, 0.7272], ["O", 0.7311, 0.2649, 0.9172], ["O", 0.553, 0.7793, 0.6837], ["Hf", 0.809, 0.0012, 0.9404], ["Nb", 0.3871, 0.6882, 0.706], ["O", 0.0153, 0.4605, 0.6313], ["O", 0.273, 0.694, 0.9125], ["Nb", 0.3665, 0.3149, 0.9412], ["O", 0.7616, 0.6036, 0.8681]]}, "definitions": "The barrier for holes is the channel's valence edge less the insulator's, and that for electrons is the insulator's conduction edge less the channel's. By our own rule, the glass's valence edge passes over one filled level for every 20 anions, which in oxides usually puts it 0.2 to 0.7 eV under the highest, and with nitrogen can put it further. Its conduction edge passes over up to as many empty levels that are spread over fewer than ten atoms.", "run_times": ["r²SCAN and HSE06 on the channel's crystal (8 atoms): 8 s on 16 vCPUs (Intel Xeon).", "melt, quench and vibrations of the glass with PET-MAD, 6 runs (102 atoms): 2,470 to 2,648 s each on 4 vCPUs (AMD EPYC).", "r²SCAN relaxation of the glass in the DFT code, 6 runs (102 atoms): 309 to 752 s each on 16 vCPUs (AMD EPYC, Intel Xeon).", "levels of the glass in the DFT code, once with HSE06 and twice with dielectric-dependent PBE0, 6 runs (102 atoms): 361 to 757 s each on 16 vCPUs (AMD EPYC, Intel Xeon).", "melt and quench of the insulator on the channel with PET-MAD, 10 runs (265 atoms): 871 to 1,780 s each on 16 vCPUs (AMD EPYC, Intel Xeon).", "r²SCAN relaxation of the stack in the DFT code, 10 runs (361 atoms): 284 to 570 s each on 16 vCPUs (Intel Xeon)."]}